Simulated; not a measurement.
{"series": "Crystals in Pnma with 4 Sc, 4 Si and 4 X in the primitive cell: Hall coefficients", "what_changes": "the element X, and at times its site or the structure's type", "about": "These values are gathered from the members' own records, and the series may have further members that aren't given here. A pair of members is compared in the methods that have both. The methods disagree on it if two put it in opposite orders, each by more than any stated margin, and it's otherwise too close to tell if one is within that margin. Signs are counted likewise. A percentage is null where the mean size is within the margin. Agreement between methods doesn't show that they're right.", "quantities": [{"quantity": "the mean weak-field Hall coefficient at 295 K, for equal mean free paths, in 1e-10 m³/C", "methods_and_checks": ["Plane-wave PAW DFT, on perfect crystals at zero pressure, some of which may really be disordered, or stable only at another pressure or temperature. The main method is r²SCAN. Every method takes the main one's 0 K lattice. The transport is semiclassical, and the scattering isn't calculated: all states are assumed to have equal paths. The mean is a third of the Hall tensor's trace, and is negative for electrons. Our Hall coefficients missed their lab check, which was fixed beforehand for equal paths. In 15 nonmagnetic compounds at room temperature, two of them silicides and none an aluminide, the main method's differed from the measured ones by a median 59%, with one sign wrong, and 5 of 14 elements' signs were wrong too. For equal times the compounds' differed by 57%, with no sign wrong. With the phonons' own scattering they differed by 39%, with no sign wrong, in the 14 that gave a value. Most of the measurements are of films or were read off figures, and three doubtful ones were left out. Other studies of three of our worst misses, which we looked for only afterwards, differ from those used by up to tenfold and lie nearer to ours, so these figures may overstate our errors up to twofold."], "members": [{"member": "ScCuSi (Pnma)", "note": "In r²SCAN its bands' parts of the mean Hall coefficient for equal paths nearly cancel, so unequal scattering could change even its sign.", "r²SCAN": 5.34, "PBEsol": 4.7, "LAK": 5.89, "HSE06": 8.87}, {"member": "ScRuSi (Pnma)", "note": "In HSE06 the program warned of a possible lower state, with a gap or unpaired spins, though true metals can get that warning too. None was searched for. In r²SCAN its ρλ differs 2.5-fold between directions, so a polycrystal's Hall coefficient can lie far from this mean.", "r²SCAN": 3.94, "PBEsol": 3.95, "LAK": 3.96, "HSE06": 4.47, "r²SCAN with spin–orbit coupling": 4.06}, {"member": "ScRhSi (Pnma)", "note": "The mean Hall coefficient's sign depends on the scattering: r²SCAN's for equal paths is the opposite of that for equal times, and so may be wrong. In r²SCAN its bands' parts of the mean Hall coefficient for equal paths nearly cancel, so unequal scattering could change even its sign.", "r²SCAN": -0.672, "PBEsol": -0.469, "LAK": -0.859, "HSE06": -2.89, "r²SCAN with spin–orbit coupling": -0.634}, {"member": "ScPdSi (Pnma)", "note": "In HSE06 the program warned of a possible lower state, with a gap or unpaired spins, though true metals can get that warning too. None was searched for. In r²SCAN its ρλ differs 3.2-fold between directions, so a polycrystal's Hall coefficient can lie far from this mean.", "r²SCAN": 2.32, "PBEsol": 1.91, "LAK": 2.25, "HSE06": 3.46, "r²SCAN with spin–orbit coupling": 2.38}, {"member": "ScPtSi (Pnma)", "note": "In HSE06 the program warned of a possible lower state, with a gap or unpaired spins, though true metals can get that warning too. None was searched for. In r²SCAN its ρλ differs 3.1-fold between directions, so a polycrystal's Hall coefficient can lie far from this mean.", "r²SCAN": 3.05, "PBEsol": 2.69, "LAK": 3.15, "HSE06": 3.52, "r²SCAN with spin–orbit coupling": 3.52}], "agreement": {"margin": 0.05, "all methods": {"on_each_member's_sign": {"agree": 5, "disagree": 0}, "on_each_pair's_order": {"agree": 10, "disagree": 0}}, "PBEsol against r²SCAN": {"on_each_member's_sign": {"agree": 5, "disagree": 0}, "on_each_pair's_order": {"agree": 10, "disagree": 0}, "mean_difference": -0.239, "mean_absolute_difference_as_percent_of_the_mean_size": 10.6, "mean_absolute_difference_in_changes_between_members_as_percent_of_their_mean_size": 15.4}, "LAK against r²SCAN": {"on_each_member's_sign": {"agree": 5, "disagree": 0}, "on_each_pair's_order": {"agree": 10, "disagree": 0}, "mean_difference": 0.0826, "mean_absolute_difference_as_percent_of_the_mean_size": 6.1, "mean_absolute_difference_in_changes_between_members_as_percent_of_their_mean_size": 12.0}, "HSE06 against r²SCAN": {"on_each_member's_sign": {"agree": 5, "disagree": 0}, "on_each_pair's_order": {"agree": 10, "disagree": 0}, "mean_difference": 0.69, "mean_absolute_difference_as_percent_of_the_mean_size": 51.5, "mean_absolute_difference_in_changes_between_members_as_percent_of_their_mean_size": 89.2}, "r²SCAN with spin–orbit coupling against r²SCAN": {"on_each_member's_sign": {"agree": 4, "disagree": 0}, "on_each_pair's_order": {"agree": 6, "disagree": 0}, "mean_difference": 0.172, "mean_absolute_difference_as_percent_of_the_mean_size": 6.9, "mean_absolute_difference_in_changes_between_members_as_percent_of_their_mean_size": 9.3}}}, {"quantity": "the mean weak-field Hall coefficient at 295 K, for equal relaxation times, in 1e-10 m³/C", "methods_and_checks": ["Plane-wave PAW DFT, on perfect crystals at zero pressure, some of which may really be disordered, or stable only at another pressure or temperature. The main method is r²SCAN. Every method takes the main one's 0 K lattice. The transport is semiclassical, and the scattering isn't calculated: all states are assumed to have equal times. The mean is a third of the Hall tensor's trace, and is negative for electrons. Our Hall coefficients missed their lab check, which was fixed beforehand for equal paths. In 15 nonmagnetic compounds at room temperature, two of them silicides and none an aluminide, the main method's differed from the measured ones by a median 59%, with one sign wrong, and 5 of 14 elements' signs were wrong too. For equal times the compounds' differed by 57%, with no sign wrong. With the phonons' own scattering they differed by 39%, with no sign wrong, in the 14 that gave a value. Most of the measurements are of films or were read off figures, and three doubtful ones were left out. Other studies of three of our worst misses, which we looked for only afterwards, differ from those used by up to tenfold and lie nearer to ours, so these figures may overstate our errors up to twofold."], "members": [{"member": "ScCuSi (Pnma)", "note": "In r²SCAN its bands' parts of the mean Hall coefficient for equal paths nearly cancel, so unequal scattering could change even its sign.", "r²SCAN": 6.83, "PBEsol": 4.55, "LAK": 8.69, "HSE06": 14.8}, {"member": "ScRuSi (Pnma)", "note": "In HSE06 the program warned of a possible lower state, with a gap or unpaired spins, though true metals can get that warning too. None was searched for. In r²SCAN its ρλ differs 2.5-fold between directions, so a polycrystal's Hall coefficient can lie far from this mean.", "r²SCAN": 2.5, "PBEsol": 2.54, "LAK": 2.24, "HSE06": 2.6, "r²SCAN with spin–orbit coupling": 2.7}, {"member": "ScRhSi (Pnma)", "note": "The mean Hall coefficient's sign depends on the scattering: r²SCAN's for equal paths is the opposite of that for equal times, and so may be wrong. In r²SCAN its bands' parts of the mean Hall coefficient for equal paths nearly cancel, so unequal scattering could change even its sign.", "r²SCAN": 0.213, "PBEsol": -0.238, "LAK": 0.085, "HSE06": 0.998, "r²SCAN with spin–orbit coupling": 0.267}, {"member": "ScPdSi (Pnma)", "note": "In HSE06 the program warned of a possible lower state, with a gap or unpaired spins, though true metals can get that warning too. None was searched for. In r²SCAN its ρλ differs 3.2-fold between directions, so a polycrystal's Hall coefficient can lie far from this mean.", "r²SCAN": 4.24, "PBEsol": 3.97, "LAK": 4.17, "HSE06": 4.23, "r²SCAN with spin–orbit coupling": 4.32}, {"member": "ScPtSi (Pnma)", "note": "In HSE06 the program warned of a possible lower state, with a gap or unpaired spins, though true metals can get that warning too. None was searched for. In r²SCAN its ρλ differs 3.1-fold between directions, so a polycrystal's Hall coefficient can lie far from this mean.", "r²SCAN": 3.21, "PBEsol": 2.88, "LAK": 3.34, "HSE06": 3.57, "r²SCAN with spin–orbit coupling": 3.14}], "agreement": {"margin": 0.05, "all methods": {"on_each_member's_sign": {"agree": 4, "disagree": 1}, "on_each_pair's_order": {"agree": 10, "disagree": 0}}, "PBEsol against r²SCAN": {"on_each_member's_sign": {"agree": 4, "disagree": 1}, "on_each_pair's_order": {"agree": 10, "disagree": 0}, "mean_difference": -0.658, "mean_absolute_difference_as_percent_of_the_mean_size": 19.8, "mean_absolute_difference_in_changes_between_members_as_percent_of_their_mean_size": 32.2}, "LAK against r²SCAN": {"on_each_member's_sign": {"agree": 5, "disagree": 0}, "on_each_pair's_order": {"agree": 10, "disagree": 0}, "mean_difference": 0.306, "mean_absolute_difference_as_percent_of_the_mean_size": 14.4, "mean_absolute_difference_in_changes_between_members_as_percent_of_their_mean_size": 30.0}, "HSE06 against r²SCAN": {"on_each_member's_sign": {"agree": 5, "disagree": 0}, "on_each_pair's_order": {"agree": 10, "disagree": 0}, "mean_difference": 1.84, "mean_absolute_difference_as_percent_of_the_mean_size": 54.3, "mean_absolute_difference_in_changes_between_members_as_percent_of_their_mean_size": 111.2}, "r²SCAN with spin–orbit coupling against r²SCAN": {"on_each_member's_sign": {"agree": 4, "disagree": 0}, "on_each_pair's_order": {"agree": 6, "disagree": 0}, "mean_difference": 0.066, "mean_absolute_difference_as_percent_of_the_mean_size": 4.0, "mean_absolute_difference_in_changes_between_members_as_percent_of_their_mean_size": 6.5}}}, {"quantity": "the transverse magnetoresistance at 295 K, in 10 T and for a path of 10 nm, in %", "methods_and_checks": ["Plane-wave PAW DFT, on perfect crystals at zero pressure, some of which may really be disordered, or stable only at another pressure or temperature. The main method is r²SCAN. Every method takes the main one's 0 K lattice. The transport is semiclassical, and the scattering isn't calculated: all states are assumed to have equal paths. It's a mean over three axes at right angles, and has no lab check."], "members": [{"member": "ScCuSi (Pnma)", "r²SCAN": 2.6, "PBEsol": 2.5, "LAK": 2.7, "HSE06": 3.2}, {"member": "ScRuSi (Pnma)", "note": "In HSE06 the program warned of a possible lower state, with a gap or unpaired spins, though true metals can get that warning too. None was searched for.", "r²SCAN": 1.4, "PBEsol": 1.4, "LAK": 1.4, "HSE06": 1.4, "r²SCAN with spin–orbit coupling": 1.7}, {"member": "ScRhSi (Pnma)", "r²SCAN": 0.47, "PBEsol": 0.51, "LAK": 0.5, "HSE06": 0.57, "r²SCAN with spin–orbit coupling": 0.77}, {"member": "ScPdSi (Pnma)", "note": "In HSE06 the program warned of a possible lower state, with a gap or unpaired spins, though true metals can get that warning too. None was searched for.", "r²SCAN": 1.6, "PBEsol": 1.8, "LAK": 1.7, "HSE06": 1.2, "r²SCAN with spin–orbit coupling": 2.3}, {"member": "ScPtSi (Pnma)", "note": "In HSE06 the program warned of a possible lower state, with a gap or unpaired spins, though true metals can get that warning too. None was searched for.", "r²SCAN": 1.8, "PBEsol": 2.1, "LAK": 1.7, "HSE06": 1.4, "r²SCAN with spin–orbit coupling": 2.6}], "agreement": {"margin": 0.01, "all methods": {"on_each_member's_sign": {"agree": 5, "disagree": 0}, "on_each_pair's_order": {"agree": 7, "disagree": 1, "too_close_to_tell": 2}}, "PBEsol against r²SCAN": {"on_each_member's_sign": {"agree": 5, "disagree": 0}, "on_each_pair's_order": {"agree": 10, "disagree": 0}, "mean_difference": 0.088, "mean_absolute_difference_as_percent_of_the_mean_size": 8.1, "mean_absolute_difference_in_changes_between_members_as_percent_of_their_mean_size": 21.5}, "LAK against r²SCAN": {"on_each_member's_sign": {"agree": 5, "disagree": 0}, "on_each_pair's_order": {"agree": 9, "disagree": 0, "too_close_to_tell": 1}, "mean_difference": 0.026, "mean_absolute_difference_as_percent_of_the_mean_size": 4.2, "mean_absolute_difference_in_changes_between_members_as_percent_of_their_mean_size": 10.7}, "HSE06 against r²SCAN": {"on_each_member's_sign": {"agree": 5, "disagree": 0}, "on_each_pair's_order": {"agree": 8, "disagree": 1, "too_close_to_tell": 1}, "mean_difference": -0.02, "mean_absolute_difference_as_percent_of_the_mean_size": 19.1, "mean_absolute_difference_in_changes_between_members_as_percent_of_their_mean_size": 53.6}, "r²SCAN with spin–orbit coupling against r²SCAN": {"on_each_member's_sign": {"agree": 4, "disagree": 0}, "on_each_pair's_order": {"agree": 6, "disagree": 0}, "mean_difference": 0.525, "mean_absolute_difference_as_percent_of_the_mean_size": 39.8, "mean_absolute_difference_in_changes_between_members_as_percent_of_their_mean_size": 45.3}}}]}